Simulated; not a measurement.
{"material": "amorphous SiO₂/largely crystalline HfO₂ with an oxide layer of 75% Dy and 25% Sc", "family": "dipole layers between amorphous silica and largely crystalline hafnia", "design": {"dopant": "Sc", "codopant": "Dy", "share": 75}, "added_cations_1e14_per_cm2": {"Dy": 5.44, "Sc": 1.81}, "method": "Learned potentials made this structure. NEP89 quenched the two films, and PET-MAD relaxed them, and then, with every mass set to 25 u, melted the middle of the stack at 5000 K, held it at 3200 K for 4.5 ps, cooled it to 1400 K in 9 ps and then to 100 K, and relaxed it. r²SCAN in our DFT code at 500 eV (PAW, Γ point, dipole correction) then relaxed it for up to 12 steps, towards 0.12 eV/Å. Atoms tagged 0 stayed where the potentials put them, and those tagged 2 moved as one body. The undoped stacks' and crystalline oxides' values were calculated beforehand in our DFT code, with the same PAW files. A threshold shift is the vacuum step of a blank, which is the same stack with a layer of HfO₂, less this stack's. The learned potential is poor for open 4f shells, so it melted Y in place of Dy, and only the DFT relaxation tells the two apart. There Dy is trivalent, with its 4f electrons held in the core, so their levels are left out of the gap.", "check_against_measurements": "This method missed its check: for six elements, differences between mean shifts were 0.32 V off, where 0.25 was allowed and predicting no change gives 0.44. That supports a large change's direction, and not its size. The other quantities are unchecked. Measured with Dy alone, in other stacks: about −0.25 V from a 1 nm cap, of which an unknown share reached the interface (Van Elshocht et al., Journal of Vacuum Science and Technology B 27, 209, 2009). Measured with Sc alone, in other stacks: −0.05 V for a whole film of its oxide, with fixed charge taken out (Adachi et al., ECS Transactions 11(4), 157, 2007).", "limits": "There is no silicon channel, gate metal or fixed charge, and the layer was put at the interface by hand. The potentials have no explicit long-range electrostatics. PET-MAD's energies favour large dipoles more than r²SCAN's do, so it probably exaggerates differences between layers. The slab's free faces can set its gap. The melt's height is fixed by an assumed volume for each oxide, which the added thickness mostly repeats.", "note": "This is one small glass. Its step scatters from glass to glass by 0.6 to 1.2 V, depending on the layer, so only the mean of many is a prediction. A state's shares are as our DFT code divides it among the atoms, and another division would give other shares.", "caution": "Some of these results are doubtful; see the notes after them.", "zero_of_the_shifts": "The blank only adds HfO₂ to HfO₂, which should shift nothing, yet its vacuum step lies 0.26 ± 0.05 V from that of the stack with no layer, for an unknown cause. So the zero of these shifts is unsure by about that much, and those from the blank were mostly more negative than the measured ones.", "threshold_shift_of_all_cells_V": {"mean": -0.432, "standard_error": 0.078, "cells": 127, "mean_from_the_stack_with_no_layer": -0.169}, "r2SCAN": {"vacuum_step_hafnia_less_silica_eV": 0.119, "slab_gap_eV": 3.767, "highest_filled_state_shares": {"O": 0.95, "Si": 0.0, "Hf": 0.05, "Dy": 0.0, "Sc": 0.0}, "lowest_empty_state_shares": {"O": 0.65, "Si": 0.3, "Hf": 0.0, "Dy": 0.04, "Sc": 0.0}, "threshold_shift_V": -1.085, "largest_force_left_eV_per_angstrom": 0.094, "dopants": {"Dy": {"effective_coordination_number": 5.29, "oxygen_bond_angstrom": 2.271, "share_of_its_oxygens_on_Si": 0.52, "share_of_its_oxygens_on_Hf": 0.48}, "Sc": {"effective_coordination_number": 4.82, "oxygen_bond_angstrom": 2.087, "share_of_its_oxygens_on_Si": 0.5, "share_of_its_oxygens_on_Hf": 0.6}}, "Si_O_Si_bridges": 39, "oxygens_on_one_Si": 17, "O_O_bonds": 0}, "HSE06_on_that_structure": {"vacuum_step_hafnia_less_silica_eV": 0.085, "slab_gap_eV": 4.739}, "structure_from_the_learned_potentials": {"cell_angstrom": [10.5, 10.5, 29.0], "elements": "O Si Si Si O O O Si O O O O O O O Si O O Si Si O O Si O O Si O O Si O Si O Si O Si O O O Si O O O O O Si Si O O O Si O O O O Si O O Si O O O O O Si O Si O Si Si Si O O O O Hf O O O Hf Hf O Hf O Hf Hf O O Hf O O O O Hf O O O O Hf Hf O O O Hf O O Hf O O O O Hf O Hf Hf O O Hf Hf Hf O O O O O O O O O Hf O O Hf Hf Hf Hf O O O O Hf O O O O O Dy O Dy Sc O Dy Dy O Dy O O O O O O O Sc O Dy", "tags": "00010101100101010011101101110001011110000001000010010101011110101100010112121211111222221212111212222222112122211212121121221211112122121122211111111111111111111111", "positions_angstrom": [[7.743, 0.365, 5.504], [9.655, 6.299, 8.123], [7.18, 1.645, 6.379], [7.927, 7.131, 12.309], [1.966, 5.513, 5.706], [2.602, 3.942, 9.587], [10.245, 7.582, 7.338], [2.052, 9.182, 10.284], [1.748, 0.321, 10.788], [6.762, 8.245, 5.31], [7.498, 1.3, 7.957], [9.722, 0.853, 10.744], [8.402, 5.485, 7.472], [5.597, 8.577, 10.69], [0.429, 5.288, 8.045], [9.444, 2.029, 11.885], [3.124, 0.401, 6.731], [3.268, 7.054, 7.469], [0.014, 6.756, 10.877], [1.709, 3.997, 10.916], [6.943, 6.45, 11.198], [9.973, 4.476, 5.753], [5.401, 6.988, 10.957], [4.517, 6.704, 12.261], [5.882, 6.712, 7.297], [1.339, 5.434, 15.24], [7.639, 8.752, 12.308], [7.398, 10.197, 10.03], [1.796, 0.036, 7.6], [5.55, 1.588, 6.18], [4.544, 6.226, 8.055], [10.481, 6.304, 15.22], [3.195, 3.532, 8.147], [9.438, 6.591, 9.674], [6.271, 5.766, 14.498], [9.944, 1.852, 13.365], [0.982, 5.447, 11.099], [1.057, 1.199, 8.495], [6.973, 10.341, 8.506], [4.412, 6.795, 5.17], [4.245, 4.676, 7.673], [9.366, 8.758, 5.318], [4.045, 2.17, 8.256], [2.564, 3.334, 12.082], [7.913, 9.271, 5.899], [8.308, 4.665, 6.075], [7.144, 5.593, 5.271], [2.264, 9.379, 8.646], [5.327, 4.381, 17.853], [2.872, 6.86, 5.891], [5.365, 10.351, 8.148], [4.715, 6.352, 9.644], [7.734, 9.245, 7.548], [3.184, 8.935, 11.362], [6.051, 6.814, 5.685], [0.466, 2.835, 10.696], [7.751, 3.126, 6.049], [6.643, 9.62, 11.34], [5.621, 9.886, 15.705], [6.745, 2.36, 15.471], [1.221, 3.828, 14.954], [1.903, 3.441, 7.135], [9.532, 6.931, 12.15], [0.908, 4.65, 6.612], [0.855, 8.114, 10.553], [2.327, 9.844, 15.464], [0.64, 10.018, 6.629], [0.274, 8.526, 6.138], [4.538, 0.976, 7.298], [0.63, 1.282, 10.057], [1.712, 7.989, 5.5], [5.887, 0.327, 12.108], [8.162, 7.776, 16.31], [2.208, 5.767, 22.008], [10.136, 2.18, 19.496], [10.182, 2.271, 21.802], [3.274, 9.053, 18.74], [2.209, 9.267, 22.011], [5.024, 2.172, 19.702], [5.262, 5.809, 19.455], [8.758, 7.715, 19.789], [9.688, 5.943, 19.634], [8.987, 0.298, 19.595], [3.675, 9.266, 23.409], [6.339, 0.523, 22.307], [7.454, 2.274, 22.009], [4.927, 5.772, 21.825], [6.339, 7.521, 22.307], [5.922, 1.768, 17.818], [4.97, 0.52, 23.781], [2.165, 5.514, 16.672], [7.785, 4.023, 23.825], [10.098, 9.107, 19.785], [5.971, 3.972, 20.225], [10.402, 6.551, 17.836], [7.452, 9.272, 22.012], [3.199, 2.522, 18.759], [3.675, 2.265, 23.409], [8.932, 2.271, 23.389], [10.224, 7.521, 23.756], [7.784, 0.524, 23.824], [10.18, 5.77, 21.802], [3.674, 5.766, 23.407], [4.926, 9.271, 21.826], [0.892, 7.437, 20.138], [5.042, 9.307, 19.663], [2.527, 7.515, 23.825], [6.278, 0.562, 20.149], [2.527, 4.016, 23.825], [4.97, 7.517, 23.782], [1.095, 0.516, 22.29], [3.332, 5.581, 19.15], [3.358, 4.114, 17.599], [1.095, 4.016, 22.287], [8.354, 2.497, 18.464], [2.526, 0.516, 23.83], [6.165, 8.192, 16.533], [8.932, 5.77, 23.389], [2.296, 0.46, 18.58], [0.714, 1.837, 17.839], [10.225, 4.018, 23.758], [5.613, 4.484, 13.752], [10.222, 0.521, 23.757], [4.97, 4.02, 23.783], [5.904, 7.55, 20.268], [4.928, 2.273, 21.826], [3.823, 3.08, 16.005], [9.032, 3.83, 16.197], [8.954, 5.856, 16.527], [8.875, 0.238, 16.632], [2.21, 2.265, 22.011], [7.635, 0.535, 18.169], [1.094, 7.517, 22.287], [8.931, 9.27, 23.389], [7.132, 3.531, 17.135], [7.454, 5.771, 22.01], [0.188, 4.068, 19.92], [2.05, 8.321, 15.968], [7.785, 7.521, 23.824], [6.339, 4.022, 22.308], [10.18, 9.271, 21.802], [7.544, 6.424, 13.71], [0.973, 0.57, 20.163], [8.171, 5.255, 18.363], [6.472, 9.386, 18.196], [10.337, 2.08, 15.657], [8.052, 2.745, 11.75], [3.404, 3.808, 14.004], [4.943, 1.258, 15.886], [4.467, 1.818, 13.784], [3.653, 0.396, 12.336], [6.553, 2.437, 13.333], [5.244, 7.009, 14.877], [10.119, 8.952, 16.225], [3.16, 9.624, 14.047], [5.097, 7.154, 17.838], [0.857, 0.006, 15.183], [3.818, 0.532, 19.94], [3.064, 0.341, 16.544], [6.935, 5.333, 15.92], [0.694, 9.356, 18.083], [3.585, 7.53, 13.74], [2.438, 5.949, 14.115], [2.133, 7.311, 18.14]]}, "structure_after_r2SCAN": {"cell_angstrom": [10.5, 10.5, 29.0], "elements": "O Si Si Si O O O Si O O O O O O O Si O O Si Si O O Si O O Si O O Si O Si O Si O Si O O O Si O O O O O Si Si O O O Si O O O O Si O O Si O O O O O Si O Si O Si Si Si O O O O Hf O O O Hf Hf O Hf O Hf Hf O O Hf O O O O Hf O O O O Hf Hf O O O Hf O O Hf O O O O Hf O Hf Hf O O Hf Hf Hf O O O O O O O O O Hf O O Hf Hf Hf Hf O O O O Hf O O O O O Dy O Dy Sc O Dy Dy O Dy O O O O O O O Sc O Dy", "tags": "00010101100101010011101101110001011110000001000010010101011110101100010112121211111222221212111212222222112122211212121121221211112122121122211111111111111111111111", "positions_angstrom": [[7.743, 0.365, 5.504], [9.655, 6.299, 8.123], [7.18, 1.645, 6.379], [7.95, 7.165, 12.257], [1.966, 5.513, 5.706], [2.602, 3.938, 9.581], [10.245, 7.582, 7.338], [2.095, 9.193, 10.297], [1.679, 0.297, 10.784], [6.762, 8.245, 5.31], [7.498, 1.3, 7.957], [9.662, 0.88, 10.69], [8.402, 5.485, 7.472], [5.648, 8.579, 10.576], [0.429, 5.288, 8.045], [9.357, 2.105, 11.776], [3.124, 0.401, 6.731], [3.268, 7.054, 7.469], [0.064, 6.733, 10.878], [1.708, 3.944, 10.915], [6.974, 6.474, 11.146], [9.973, 4.476, 5.753], [5.427, 7.012, 10.924], [4.54, 6.767, 12.22], [5.882, 6.712, 7.297], [1.367, 5.539, 15.096], [7.632, 8.779, 12.271], [7.427, 10.216, 10.013], [1.796, 0.036, 7.6], [5.55, 1.588, 6.18], [4.544, 6.226, 8.055], [10.516, 6.414, 15.088], [3.195, 3.532, 8.147], [9.481, 6.6, 9.67], [6.285, 5.867, 14.444], [9.752, 1.939, 13.291], [0.983, 5.392, 11.118], [1.057, 1.199, 8.495], [6.973, 10.341, 8.506], [4.412, 6.795, 5.17], [4.245, 4.676, 7.673], [9.366, 8.758, 5.318], [4.045, 2.17, 8.256], [2.582, 3.208, 12.032], [7.913, 9.271, 5.899], [8.308, 4.665, 6.075], [7.144, 5.593, 5.271], [2.264, 9.379, 8.646], [5.325, 4.488, 17.735], [2.872, 6.86, 5.891], [5.365, 10.351, 8.148], [4.722, 6.336, 9.634], [7.734, 9.245, 7.548], [3.274, 9.046, 11.331], [6.051, 6.814, 5.685], [0.451, 2.828, 10.658], [7.751, 3.126, 6.049], [6.63, 9.636, 11.301], [5.642, 10.001, 15.59], [6.81, 2.492, 15.394], [1.242, 3.934, 14.799], [1.903, 3.441, 7.135], [9.558, 6.969, 12.114], [0.908, 4.65, 6.612], [0.971, 8.047, 10.568], [2.368, 9.986, 15.339], [0.64, 10.018, 6.629], [0.274, 8.526, 6.138], [4.538, 0.976, 7.298], [0.591, 1.266, 10.047], [1.712, 7.989, 5.5], [5.869, 0.35, 12.034], [8.202, 7.903, 16.182], [2.259, 5.889, 21.873], [10.188, 2.292, 19.37], [10.232, 2.393, 21.666], [3.335, 9.175, 18.591], [2.26, 9.389, 21.876], [5.062, 2.289, 19.584], [5.282, 5.928, 19.333], [8.829, 7.83, 19.658], [9.755, 6.06, 19.502], [9.046, 0.404, 19.456], [3.725, 9.388, 23.273], [6.39, 0.645, 22.171], [7.505, 2.396, 21.874], [4.977, 5.894, 21.689], [6.39, 7.643, 22.172], [5.969, 1.893, 17.703], [5.02, 0.642, 23.646], [2.202, 5.616, 16.52], [7.836, 4.145, 23.69], [10.164, 9.217, 19.656], [6.026, 4.09, 20.082], [10.463, 6.65, 17.702], [7.502, 9.394, 21.876], [3.239, 2.618, 18.632], [3.725, 2.387, 23.273], [8.982, 2.393, 23.254], [10.274, 7.643, 23.621], [7.834, 0.646, 23.689], [10.231, 5.892, 21.666], [3.724, 5.888, 23.271], [4.977, 9.393, 21.69], [0.956, 7.56, 19.99], [5.092, 9.428, 19.54], [2.577, 7.637, 23.69], [6.333, 0.693, 20.012], [2.577, 4.138, 23.689], [5.021, 7.639, 23.647], [1.145, 0.638, 22.154], [3.35, 5.704, 19.015], [3.365, 4.225, 17.495], [1.145, 4.138, 22.152], [8.418, 2.614, 18.345], [2.577, 0.638, 23.694], [6.211, 8.322, 16.43], [8.982, 5.892, 23.254], [2.353, 0.577, 18.457], [0.755, 1.969, 17.702], [10.276, 4.14, 23.622], [5.646, 4.584, 13.684], [10.273, 0.643, 23.622], [5.021, 4.142, 23.648], [5.942, 7.668, 20.128], [4.978, 2.395, 21.69], [3.838, 3.19, 15.894], [9.061, 3.97, 16.074], [8.999, 5.987, 16.41], [8.926, 0.368, 16.512], [2.26, 2.387, 21.876], [7.685, 0.661, 18.063], [1.145, 7.639, 22.152], [8.981, 9.392, 23.254], [7.169, 3.674, 17.073], [7.504, 5.893, 21.875], [0.247, 4.183, 19.782], [2.134, 8.441, 15.796], [7.835, 7.643, 23.688], [6.39, 4.144, 22.172], [10.23, 9.393, 21.666], [7.586, 6.467, 13.658], [1.026, 0.683, 20.02], [8.219, 5.367, 18.251], [6.524, 9.515, 18.068], [10.322, 2.206, 15.576], [8.0, 2.855, 11.548], [3.452, 3.914, 13.921], [4.995, 1.382, 15.796], [4.564, 1.947, 13.702], [3.669, 0.58, 12.266], [6.624, 2.573, 13.284], [5.272, 7.124, 14.78], [10.151, 9.093, 16.087], [3.213, 9.795, 13.934], [5.135, 7.26, 17.698], [0.9, 0.143, 15.053], [3.871, 0.642, 19.817], [3.104, 0.469, 16.423], [6.944, 5.451, 15.864], [0.747, 9.463, 17.93], [3.602, 7.68, 13.682], [2.473, 6.056, 13.976], [2.182, 7.436, 17.987]]}, "notes_on_the_results": {"known_limit": "Where our DFT code holds a lanthanide's 4f shell in the core, it uses pslibrary's PAW files with an added f projector. That projector was set by agreement with VASP, so a repeat in VASP isn't wholly independent. "}, "run_times": ["melt and quench of 2 cells with the learned potential PET-MAD, 64 runs (164 atoms): 2,870 to 5,125 s each on 4 vCPUs (AMD EPYC).", "r²SCAN relaxation in our DFT code, 128 runs (164 atoms): 122 to 1,159 s each on 16 vCPUs (AMD EPYC, Intel Xeon).", "HSE06 single point in our DFT code, 4 runs (164 atoms): 461 to 818 s each on 16 vCPUs (AMD EPYC, Intel Xeon)."]}